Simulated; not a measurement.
{"material": "amorphous SiO₂/largely crystalline HfO₂ with an oxide layer of 50% La and 50% Sr", "family": "dipole layers between amorphous silica and largely crystalline hafnia", "design": {"dopant": "La", "codopant": "Sr", "share": 50}, "added_cations_1e14_per_cm2": {"La": 3.63, "Sr": 3.63}, "method": "Learned potentials made this structure. NEP89 quenched the two films, and PET-MAD relaxed them, and then, with every mass set to 25 u, melted the middle of the stack at 5000 K, held it at 3200 K for 4.5 ps, cooled it to 1400 K in 9 ps and then to 100 K, and relaxed it. r²SCAN at 500 eV (PAW, Γ point, dipole correction) then relaxed it for up to 12 steps, towards 0.12 eV/Å. Atoms tagged 0 stayed where the potentials put them, and those tagged 2 moved as one body. The undoped stacks' and crystalline oxides' values were calculated beforehand in the DFT code, with the same PAW files. A threshold shift is the vacuum step of a blank, which is the same stack with a layer of HfO₂, less this stack's.", "check_against_measurements": "This method missed its check: for six elements, differences between mean shifts were 0.32 V off, where 0.25 was allowed and predicting no change gives 0.44. That supports a large change's direction, and not its size. The other quantities are unchecked. Measured with Sr alone, in other stacks: the most negative of five caps of unknown dose (Kirsch et al., Applied Physics Letters, 2008), whose shifts were 0.25 to 0.6 V in size (Sivasubramani et al., VLSI Symposium 2007).", "limits": "There is no silicon channel, gate metal or fixed charge, and the layer was put at the interface by hand. The potentials have no explicit long-range electrostatics. PET-MAD's energies favour large dipoles more than r²SCAN's do, so it probably exaggerates differences between layers. The slab's free faces can set its gap. The melt's height is fixed by an assumed volume for each oxide, which the added thickness mostly repeats.", "note": "This is one small glass. Its step scatters from glass to glass by 0.6 to 1.2 V, depending on the layer, so only the mean of many is a prediction. A state's shares are as the DFT code divides it among the atoms, and another division would give other shares.", "zero_of_the_shifts": "The blank only adds HfO₂ to HfO₂, which should shift nothing, yet its vacuum step lies 0.26 ± 0.05 V from that of the stack with no layer, for an unknown cause. So the zero of these shifts is unsure by about that much, and those from the blank were mostly more negative than the measured ones.", "threshold_shift_of_all_cells_V": {"mean": -0.976, "standard_error": 0.083, "cells": 127, "mean_from_the_stack_with_no_layer": -0.716}, "r2SCAN": {"vacuum_step_hafnia_less_silica_eV": -0.166, "slab_gap_eV": 4.231, "highest_filled_state_shares": {"O": 0.95, "Si": 0.0, "Hf": 0.04, "Sr": 0.0, "La": 0.01}, "lowest_empty_state_shares": {"O": 0.62, "Si": 0.12, "Hf": 0.12, "Sr": 0.06, "La": 0.07}, "threshold_shift_V": -1.474, "largest_force_left_eV_per_angstrom": 0.153, "dopants": {"La": {"effective_coordination_number": 5.16, "oxygen_bond_angstrom": 2.404, "share_of_its_oxygens_on_Si": 0.37, "share_of_its_oxygens_on_Hf": 0.68}, "Sr": {"effective_coordination_number": 5.35, "oxygen_bond_angstrom": 2.563, "share_of_its_oxygens_on_Si": 0.27, "share_of_its_oxygens_on_Hf": 0.73}}, "Si_O_Si_bridges": 43, "oxygens_on_one_Si": 9, "O_O_bonds": 0}, "HSE06_on_that_structure": {"vacuum_step_hafnia_less_silica_eV": -0.279, "slab_gap_eV": 5.231}, "structure_from_the_learned_potentials": {"cell_angstrom": [10.5, 10.5, 29.0], "elements": "O O Si O Si O Si O O O O Si O Si O O Si O O O O O O Si O O O O Si O O O Si Si Si O O Si O O Si O Si O O Si Si O O Si O Si Si O Si Si O O O O O O O O O O O Si O O Si Si O O Hf Hf O O O Hf Hf O O O O Hf Hf O Hf O Hf Hf O O O O O O O Hf Hf O O O O O O O O O Hf Hf O O O Hf Hf O O Hf O Hf O O O O Hf O Hf Hf O Hf Hf O O O O O Hf O Hf O O O O Sr O O O O O O La O Sr La O La La Sr O Sr", "tags": "000011001110110101010000001100001000010110110011101011110100011001001010111221221112122122212111212211112111122112121222212221112221122212121221111111111111111111", "positions_angstrom": [[2.664, 7.051, 7.281], [5.564, 3.476, 7.752], [6.219, 0.589, 6.782], [2.446, 10.055, 8.692], [4.231, 5.97, 13.244], [7.756, 9.924, 10.096], [6.163, 3.412, 6.252], [1.375, 8.033, 5.248], [7.443, 8.592, 18.154], [6.656, 6.743, 9.871], [9.68, 8.115, 11.996], [8.824, 4.387, 7.07], [5.117, 6.626, 12.041], [5.512, 2.476, 11.182], [7.292, 1.156, 7.894], [0.53, 5.994, 11.322], [5.41, 6.345, 5.758], [4.065, 7.112, 9.636], [6.736, 7.254, 5.449], [0.129, 0.067, 9.796], [0.376, 8.959, 7.5], [8.032, 5.595, 7.75], [9.531, 3.603, 8.31], [0.558, 3.048, 8.332], [3.46, 4.846, 8.33], [6.916, 9.828, 6.048], [4.399, 1.753, 12.047], [6.17, 1.14, 10.309], [0.179, 8.973, 5.901], [4.008, 6.889, 5.064], [3.392, 2.081, 8.352], [5.607, 4.732, 5.434], [1.199, 5.733, 12.809], [7.649, 8.38, 6.24], [3.836, 6.4, 8.208], [9.908, 4.815, 5.929], [5.872, 1.86, 5.785], [9.678, 7.483, 13.534], [5.21, 6.528, 7.357], [0.978, 8.185, 9.935], [10.284, 1.461, 10.544], [7.77, 8.082, 7.85], [5.344, 7.343, 10.626], [9.234, 6.861, 9.677], [9.162, 8.438, 5.602], [3.307, 0.58, 7.73], [7.886, 6.808, 8.816], [10.394, 1.586, 12.12], [0.641, 4.321, 13.284], [0.934, 4.253, 5.824], [2.791, 5.609, 12.552], [4.21, 3.451, 8.616], [7.616, 0.913, 9.444], [6.925, 0.032, 12.72], [0.96, 9.458, 8.94], [6.583, 10.084, 11.271], [0.987, 2.714, 5.202], [4.737, 3.472, 10.15], [1.383, 4.032, 7.353], [1.86, 5.415, 5.19], [4.829, 0.07, 7.478], [0.821, 2.658, 9.902], [8.768, 1.85, 10.037], [2.594, 0.757, 6.275], [7.766, 3.491, 6.27], [6.685, 3.077, 12.078], [0.278, 0.039, 5.395], [2.464, 6.873, 5.661], [5.499, 8.938, 10.943], [0.528, 1.597, 7.584], [10.348, 7.337, 10.726], [1.073, 1.298, 6.054], [0.014, 5.399, 18.28], [8.165, 4.5, 17.691], [8.938, 4.844, 19.525], [2.459, 8.689, 23.515], [0.989, 8.692, 22.122], [6.166, 3.628, 15.75], [8.96, 8.7, 21.914], [2.461, 1.687, 23.514], [8.831, 8.644, 19.664], [3.938, 0.082, 16.343], [10.005, 8.402, 18.102], [1.314, 10.44, 23.936], [6.424, 6.59, 16.396], [2.46, 5.185, 23.512], [10.377, 3.438, 22.399], [10.212, 7.097, 20.333], [7.714, 5.191, 23.499], [3.758, 6.938, 23.885], [5.123, 6.94, 22.409], [6.143, 1.824, 19.811], [3.757, 10.438, 23.89], [7.709, 3.087, 19.937], [4.738, 8.339, 17.985], [1.292, 10.213, 15.388], [8.96, 1.69, 21.917], [4.9, 3.394, 20.322], [0.992, 5.188, 22.116], [5.121, 10.439, 22.412], [3.938, 5.204, 19.83], [1.511, 2.344, 17.375], [4.739, 0.046, 20.112], [6.097, 1.952, 17.899], [3.706, 8.693, 21.929], [7.86, 6.589, 19.55], [2.657, 6.847, 19.922], [7.556, 0.283, 19.775], [4.908, 5.352, 18.089], [6.235, 8.691, 22.116], [5.124, 3.438, 22.409], [1.661, 4.366, 17.412], [8.919, 2.947, 14.965], [6.238, 1.688, 22.122], [2.446, 4.117, 19.165], [10.379, 6.94, 22.398], [3.781, 8.655, 19.725], [9.01, 6.943, 23.867], [6.567, 10.437, 23.934], [7.712, 8.691, 23.501], [8.963, 5.192, 21.914], [6.217, 6.938, 18.359], [1.313, 3.44, 23.936], [9.009, 10.442, 23.878], [3.71, 1.686, 21.928], [10.229, 10.403, 20.245], [7.812, 2.777, 16.655], [2.198, 9.067, 18.626], [7.715, 1.688, 23.505], [10.375, 10.442, 22.402], [3.758, 3.435, 23.885], [2.376, 1.205, 15.949], [9.183, 1.561, 19.692], [6.238, 5.191, 22.115], [6.568, 3.443, 23.93], [1.316, 6.937, 23.93], [5.129, 6.992, 20.251], [9.008, 3.441, 23.87], [1.024, 7.285, 18.778], [3.709, 5.186, 21.929], [4.987, 5.184, 15.893], [0.991, 1.691, 22.12], [6.569, 6.941, 23.929], [9.06, 1.632, 17.744], [4.068, 6.862, 14.604], [9.244, 0.352, 14.346], [3.193, 4.361, 16.217], [7.121, 0.976, 15.554], [10.302, 3.274, 20.224], [0.799, 7.011, 13.749], [4.896, 4.627, 13.809], [1.837, 6.58, 17.041], [5.438, 2.001, 14.182], [3.068, 2.061, 14.387], [2.252, 1.752, 19.82], [8.798, 3.924, 13.021], [9.27, 8.5, 14.672], [2.72, 8.418, 16.01], [6.176, 10.246, 17.214], [2.211, 2.737, 12.329], [8.824, 6.117, 13.668], [8.872, 6.766, 16.422]]}, "structure_after_r2SCAN": {"cell_angstrom": [10.5, 10.5, 29.0], "elements": "O O Si O Si O Si O O O O Si O Si O O Si O O O O O O Si O O O O Si O O O Si Si Si O O Si O O Si O Si O O Si Si O O Si O Si Si O Si Si O O O O O O O O O O O Si O O Si Si O O Hf Hf O O O Hf Hf O O O O Hf Hf O Hf O Hf Hf O O O O O O O Hf Hf O O O O O O O O O Hf Hf O O O Hf Hf O O Hf O Hf O O O O Hf O Hf Hf O Hf Hf O O O O O Hf O Hf O O O O Sr O O O O O O La O Sr La O La La Sr O Sr", "tags": "000011001110110101010000001100001000010110110011101011110100011001001010111221221112122122212111212211112111122112121222212221112221122212121221111111111111111111", "positions_angstrom": [[2.664, 7.051, 7.281], [5.564, 3.476, 7.752], [6.219, 0.589, 6.782], [2.446, 10.055, 8.692], [4.147, 5.718, 13.12], [7.777, 9.866, 10.023], [6.163, 3.412, 6.252], [1.375, 8.033, 5.248], [7.269, 7.673, 17.902], [6.617, 6.66, 9.846], [9.619, 8.004, 12.048], [8.824, 4.387, 7.07], [5.089, 6.533, 12.046], [5.524, 2.414, 11.159], [7.292, 1.156, 7.894], [0.462, 5.916, 11.265], [5.41, 6.345, 5.758], [4.018, 7.062, 9.65], [6.736, 7.254, 5.449], [0.166, 0.071, 9.817], [0.376, 8.959, 7.5], [8.032, 5.595, 7.75], [9.531, 3.603, 8.31], [0.558, 3.048, 8.332], [3.46, 4.846, 8.33], [6.916, 9.828, 6.048], [4.392, 1.586, 11.885], [6.196, 1.073, 10.254], [0.179, 8.973, 5.901], [4.008, 6.889, 5.064], [3.392, 2.081, 8.352], [5.607, 4.732, 5.434], [1.14, 5.622, 12.73], [7.649, 8.38, 6.24], [3.836, 6.4, 8.208], [9.908, 4.815, 5.929], [5.872, 1.86, 5.785], [9.616, 7.291, 13.553], [5.21, 6.528, 7.357], [0.932, 8.172, 9.959], [10.33, 1.479, 10.547], [7.77, 8.082, 7.85], [5.311, 7.248, 10.622], [9.197, 6.883, 9.669], [9.162, 8.438, 5.602], [3.307, 0.58, 7.73], [7.86, 6.799, 8.816], [10.428, 1.665, 12.11], [0.648, 4.214, 13.283], [0.934, 4.253, 5.824], [2.715, 5.546, 12.358], [4.21, 3.451, 8.616], [7.658, 0.881, 9.426], [6.807, -0.195, 12.62], [0.96, 9.445, 8.96], [6.542, 9.992, 11.125], [0.987, 2.714, 5.202], [4.785, 3.458, 10.138], [1.383, 4.032, 7.353], [1.86, 5.415, 5.19], [4.829, 0.07, 7.478], [0.853, 2.665, 9.881], [8.808, 1.812, 10.01], [2.594, 0.757, 6.275], [7.766, 3.491, 6.27], [6.736, 2.907, 12.058], [0.278, 0.039, 5.395], [2.464, 6.873, 5.661], [5.458, 8.855, 10.803], [0.528, 1.597, 7.584], [10.302, 7.3, 10.747], [1.073, 1.298, 6.054], [-0.361, 4.603, 18.076], [7.528, 4.044, 17.847], [8.694, 4.219, 19.508], [2.159, 7.841, 23.364], [0.688, 7.844, 21.97], [5.836, 2.95, 15.577], [8.659, 7.852, 21.763], [2.161, 0.839, 23.363], [8.524, 7.878, 19.523], [3.901, -0.623, 16.216], [9.792, 7.685, 18.028], [1.013, 9.592, 23.784], [6.204, 5.786, 16.192], [2.16, 4.337, 23.361], [10.076, 2.59, 22.248], [9.945, 6.151, 20.168], [7.413, 4.343, 23.348], [3.458, 6.09, 23.734], [4.823, 6.092, 22.258], [5.827, 0.99, 19.687], [3.456, 9.59, 23.739], [7.4, 2.242, 19.817], [4.587, 7.51, 17.852], [1.283, 9.683, 15.354], [8.66, 0.842, 21.766], [4.55, 2.547, 20.149], [0.691, 4.34, 21.965], [4.82, 9.591, 22.26], [3.646, 4.392, 19.644], [1.215, 1.616, 17.098], [4.522, -0.804, 19.985], [5.753, 1.214, 17.785], [3.405, 7.845, 21.778], [7.552, 5.94, 19.649], [2.394, 6.042, 19.749], [7.297, -0.572, 19.496], [4.55, 4.603, 17.865], [5.935, 7.843, 21.964], [4.824, 2.59, 22.257], [1.313, 3.649, 17.137], [8.711, 2.728, 15.218], [5.937, 0.84, 21.971], [2.132, 3.393, 18.881], [10.078, 6.092, 22.246], [3.588, 7.805, 19.555], [8.71, 6.095, 23.716], [6.267, 9.589, 23.782], [7.412, 7.843, 23.349], [8.663, 4.344, 21.763], [6.069, 5.994, 18.205], [1.013, 2.592, 23.784], [8.708, 9.594, 23.726], [3.409, 0.838, 21.777], [9.923, 9.623, 20.106], [7.388, 2.268, 16.728], [1.998, 8.239, 18.454], [7.414, 0.84, 23.354], [10.075, 9.594, 22.251], [3.457, 2.587, 23.733], [2.443, 0.625, 15.827], [8.89, 0.806, 19.564], [5.937, 4.343, 21.963], [6.268, 2.595, 23.779], [1.015, 6.089, 23.779], [4.865, 6.108, 20.089], [8.708, 2.593, 23.719], [0.765, 6.481, 18.631], [3.409, 4.338, 21.777], [4.674, 4.53, 15.69], [0.691, 0.843, 21.969], [6.269, 6.093, 23.777], [8.8, 1.049, 17.607], [3.937, 6.424, 14.571], [9.454, 0.002, 15.305], [2.849, 3.631, 15.921], [7.032, 0.424, 15.572], [10.023, 2.489, 20.089], [0.767, 6.879, 13.721], [4.635, 4.25, 13.546], [1.463, 5.84, 16.844], [5.435, 1.228, 14.02], [3.082, 1.317, 14.184], [1.931, 1.074, 19.67], [8.832, 3.54, 13.142], [9.144, 8.181, 14.774], [2.513, 7.784, 15.983], [6.055, 9.447, 17.08], [2.329, 2.671, 12.468], [8.842, 5.86, 13.6], [8.654, 6.142, 16.223]]}, "run_times": ["melt and quench of 2 cells with the learned potential PET-MAD, 64 runs (162 atoms): 2,197 to 5,242 s each on 4 vCPUs (AMD EPYC, Intel Xeon).", "r²SCAN relaxation, 128 runs (162 atoms): 117 to 1,333 s each on 16 vCPUs (AMD EPYC, Intel Xeon).", "HSE06 single point, 4 runs (162 atoms): 443 to 691 s each on 16 vCPUs (AMD EPYC)."]}